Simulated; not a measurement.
{"step": "BF2* → BF* + F*", "face": "Rh(100)", "about": "Part of a network of reactions for the thermal atomic layer deposition of Rh on itself. The slab was cut from the crystal at rev-vdW-DF2's lattice (a = 3.811 Å), and is 7.6 Å thick, with its lowest 60% of atoms held. In rev-vdW-DF2 its surface energy is 14% above that of the lowest face that was tried, (111). In rev-vdW-DF2's tests of this slab with Cl, CO and an adatom, a finer k-mesh than the energies' moved an energy of adsorption by up to 0.01 eV (0.6%), a wider cell (where the site was the same) by 0.007 eV (0.4%), and more held layers by 0.02 eV (1.1%), where the percentages are of those energies' mean size.", "method": "Plane-wave PAW DFT in our DFT code. rev-vdW-DF2 made the structures and vibrations, from starts that learned potentials proposed, and r²SCAN+rVV10, optB88-vdW and RPBE are single points on those structures. optB88-vdW is close kin to rev-vdW-DF2, so their agreement shows little, and RPBE has no dispersion, so it binds large fragments too weakly. A star marks what is adsorbed. Each fragment is alone in its cell on a clean face, where a film that grows is crowded and rough. Energies are electronic, with no zero-point energy unless they say so. The slab is Rh80, with its lowest 48 atoms held, in a cell of 1.16 nm² by 22.5 Å, with a dipole correction. Its k-mesh is 2×2 shifted for structures and 3×3 for energies, which are extrapolated from a Gaussian smearing of 0.2 eV. Each energy had a search for lower electronic states. rev-vdW-DF2's also tested for a magnet, and the other methods have spin only where it found one. Wavenumbers are with the slab held still, so by the reduced mass the stretch of a bond to one of its atoms is too low, by up to about half where that atom is much the lighter. Reactants and products are each at their lowest found, and apart, from runs that aren't among those timed here. Atoms count as bonded within 1.22 times the sum of their covalent radii plus 0.1 Å, and hollows of different stacking aren't told apart.", "search": "The learned potential PET-MAD began 18 scans and 40 guesses with the bonds half made, and refined the lowest, which it also tried at 24 other places. Another learned potential climbed from 32 copies of the lowest tops. DFT tried 2 of the lowest paths, and a lower one may exist. Moves between sites and conformers are taken to be faster than the step. One calculator jumped between all these structures, which is the likely cause of any warning on its trajectory's energy.", "known_errors": ["Against 15 barriers of small molecules on Ru, Rh, Ir and NiAl, derived from measurements (three are those of functionals that match molecular beams, one of them RPBE), the mean absolute error was 0.41 eV (46% of the mean size) in rev-vdW-DF2, 0.50 (55%) in r²SCAN+rVV10, 0.35 (39%) in optB88-vdW and 0.16 (18%) in RPBE. On average rev-vdW-DF2 put the 7 from the gas 0.56 eV (77%) too low, the 5 splittings on the surface 0.29 eV (31%) too low and the 3 recombinations 0.28 eV (22%) too high. In rev-vdW-DF2, 29 differences between them of over 0.2 eV (0.87 on average) were 58% off, and 86% had the right sign. So rev-vdW-DF2 missed our pass mark (0.2 eV and 25%, with differences under 50% off and 85% right in sign). RPBE met it. Trends between faces are barely tested. No measured case had a halogen, a precursor or a large ligand, or was on Mo or a silicide.", "A random 162 steps were searched again on PET-MAD alone, about three times as hard and from another seed. In rev-vdW-DF2 its top was over 0.1 eV lower (about 14% of a typical barrier) in 24, and that much higher in 11. Only 10 of the lower ones were converged saddles that lead to the products, and those were at most 0.5 eV lower.", "As a test of the program alone, VASP made r²SCAN+rVV10 single points on the same structures for 1099 steps of smaller fragments without spin. Its barriers differed from our DFT code's by a mean 0.004 eV (0.6% of their mean size), and by at most 0.03."], "outcome": "The top is a saddle that was converged on DFT's forces, with a negative curvature along its mode. DFT relaxations from its two sides gave the structures before and after it. Those could stop at 0.05 eV/Å, so either may be a shelf and no true minimum.", "top_above_the_reactants_eV": {"rev-vdW-DF2": 0.74, "r²SCAN+rVV10": 0.66, "optB88-vdW": 0.75, "RPBE": 0.86, "range": "0.20 eV, 27% of their mean size (0.09 eV without RPBE)"}, "reaction_energy_eV": {"rev-vdW-DF2": 0.13, "r²SCAN+rVV10": 0.0, "optB88-vdW": 0.19, "RPBE": 0.2, "range": "0.20 eV, 154% of their mean size (0.19 eV without RPBE)", "signs": "too near zero to tell"}, "rates": {"about": "By transition-state theory, at kT/h over the highest in free energy of the top and the two sides, with no tunnelling, diffusion or count of equivalent paths. Where two fragments meet, a constant is per site, and is to be multiplied by both coverages. The adsorbate's atoms vibrate harmonically on a rigid slab, with imaginary modes and those under 50 cm⁻¹ raised to that, which understates the entropy of what is loosely bound.", "°C": [200, 300, 400], "forward": {"rev-vdW-DF2_zero_point_change_to_the_top_eV": -0.03, "rev-vdW-DF2_prefactor_over_the_top_at_300_°C_per_s": "1.1e+12", "log10_rate_constant_per_s": {"rev-vdW-DF2": [4.5, 5.8, 6.8], "r²SCAN+rVV10": [5.3, 6.5, 7.4], "optB88-vdW": [4.4, 5.8, 6.7], "RPBE": [3.2, 4.7, 5.9], "range": [2.1, 1.8, 1.5], "range_without_RPBE": [0.9, 0.7, 0.7]}}, "backward": {"rev-vdW-DF2_zero_point_change_to_the_top_eV": 0.0, "rev-vdW-DF2_prefactor_over_the_top_at_300_°C_per_s": "3.9e+12", "log10_rate_constant_per_s": {"rev-vdW-DF2": [6.1, 7.2, 8.0], "r²SCAN+rVV10": [5.5, 6.7, 7.6], "optB88-vdW": [6.7, 7.7, 8.4], "RPBE": [5.5, 6.8, 7.6], "range": [1.2, 1.0, 0.8], "range_without_RPBE": [1.2, 1.0, 0.8]}}}, "in_rev-vdW-DF2": {"apart": {"BF2*": "B to 2 Rh", "BF*": "B to 4 Rh", "F*": "F to 2 Rh"}, "along_the_path": {"before": {"eV_against_the_top_on_the_structures_mesh": -0.72, "parting_B2–F3_Å": 1.35, "bonded": "B to 2 Rh"}, "top": {"eV_against_the_top_on_the_structures_mesh": 0.0, "parting_B2–F3_Å": 2.11, "bonded": "B to 2 Rh; F to 2 Rh"}, "after": {"eV_against_the_top_on_the_structures_mesh": -0.6, "parting_B2–F3_Å": 4.13, "bonded": "B to 4 Rh; F to 2 Rh"}}, "at_the_top": {"bonds_to_the_slab_Å": {"B2–Rh(s)": [2.07, 2.07], "F3–Rh(s)": [2.17, 2.17]}, "own_bonds_Å": {"F1–B2": 1.3}, "bader_charge_e": -0.31, "bader_charges_e": {"F1": -0.83, "B2": 1.16, "F3": -0.64}, "work_function_eV": {"clean": 5.37, "with_it": 5.64}, "d_band_centre_of_the_bonded_atoms_when_clean_eV": -1.69, "largest_move_of_a_slab_atom_Å": 0.09, "wavenumbers_cm-1": "244i 94 133 194 243 312 352 403 1316", "structure_Å": "F1 0.00 0.00 2.87; B2 0.00 0.15 1.58; F3 0.00 2.26 1.68; Rh(s) 1.33 -0.19 0.04; Rh(s) -1.33 -0.19 0.04; Rh(s) 1.42 2.51 0.05; Rh(s) -1.42 2.51 0.05"}}, "run_times": ["a search for a fragment's poses with the learned potential PET-MAD (83 atoms): 395 s on 16 vCPUs (AMD EPYC).", "a search for a step's saddles with the learned potential PET-MAD (83 atoms): 326 s on 16 vCPUs (AMD EPYC).", "rev-vdW-DF2 search for a saddle and its ends in our DFT code, with the learned potential PET-MAD choosing the steps (83 atoms): 721 s on 16 vCPUs (AMD EPYC).", "rev-vdW-DF2 relaxation of a slab in our DFT code (80 atoms): 67 s on 16 vCPUs (Intel Xeon).", "rev-vdW-DF2 single point on a slab in our DFT code, with a search for lower electronic states, 3 runs (80 to 83 atoms): 26 to 532 s each on 16 vCPUs (AMD EPYC, Intel Xeon).", "r²SCAN+rVV10 single point on a slab in our DFT code, with a search for lower electronic states, 2 runs (80 to 83 atoms): 188 to 309 s each on 16 vCPUs (AMD EPYC, Intel Xeon).", "optB88-vdW single point on a slab in our DFT code, with a search for lower electronic states, 2 runs (80 to 83 atoms): 61 to 98 s each on 16 vCPUs (AMD EPYC, Intel Xeon).", "RPBE single point on a slab in our DFT code, with a search for lower electronic states, 2 runs (80 to 83 atoms): 41 to 87 s each on 16 vCPUs (Intel Xeon).", "searches for saddles and their ends with a learned potential, and not DFT (83 atoms): 9 s on one shared H100.", "rev-vdW-DF2 force constants of an adsorbate by finite differences in our DFT code (83 atoms): 630 s on 16 vCPUs (Intel Xeon)."]}